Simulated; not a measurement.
{"formula": "KF", "space_group": "Fm-3m", "property": "the optical frequencies, with the atoms that move in each", "method": {"name": "lattice dynamics at Γ, starting from the crystal as relaxed in BLYP", "program": "our DFT code", "run_in": "BLYP", "as_run": ["Our DFT code calculated the vibrations at Γ by perturbation theory in BLYP, for the relaxed crystal."], "in_general": "The harmonic frequencies at the zone centre of the primitive cell are calculated in the ground state's own method and magnetic order, for a metal or an insulator. They leave out the longitudinal shift, anharmonicity and the rest of the zone, so they can't show that a crystal is stable. Against 15 or more crystals' measurements, r²SCAN's and HSE06's highest frequency was typically 2 or 3% off, more if soft. Our DFT code gives the force constants, or VASP the forces on displaced atoms, from which our own scripts take them. The scripts impose the crystal's symmetry and the acoustic sum rule, and find the modes."}, "notes": ["Our DFT code calculated the vibrations at Γ by perturbation theory in BLYP, for the relaxed crystal."], "structure": {"cell": {"a": 5.46}, "sites": [["K", "4a", 0, 0, 0], ["F", "4b", 0.5, 0.5, 0.5]], "relaxed_in": "BLYP", "starting_structure": "a measured one from the Crystallography Open Database"}, "values": {"lowest_optical_vibration_at_Γ_in_cm⁻¹": 162, "highest_vibration_at_Γ_without_the_longitudinal_shift_in_cm⁻¹": 162}, "notes_on_the_results": {"notes": ["Optical vibrations at Γ in cm⁻¹: 162 (×3). Its kinetic energy is 67% F and 33% K. In a polar crystal these are the transverse frequencies.", "Each element's frequency in cm⁻¹, if one of its atoms moved in every primitive cell, all in step, with the other atoms held, as a root mean square over sites and directions: K 93 and F 133. That leaves out the forces between an atom and its own copies, the nearest 3.9 Å away, so an atom that moved alone could be far faster. The root mean square of all the frequencies at Γ, with the three acoustic ones as zero, is 115 cm⁻¹."]}, "run_times": {"this_calculation": ["Our DFT code, BLYP DFPT Γ-point phonons with their ground state (2 atoms, 6×6×6 k-mesh): 2 s on 4 vCPUs (Intel Xeon)."]}}